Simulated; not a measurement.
{"formula": "K2Pu2VS6", "space_group": "C2/m", "property": "electric field gradients and quadrupole couplings", "method": {"name": "r²SCAN+rVV10", "program": "dft", "known_error": "In our tests on 74 crystals, none a known magnet or with a U, 83 quadrupole couplings lay typically 10% from the measured ones, but small ones can be far off, and in four salts with nearly degenerate d orbitals Fe's Mössbauer splittings were mostly 1.6 to 3 times too large."}, "notes": ["The gradients are for atoms at rest. Vzz is the tensor's principal value of largest size. A coupling is the size of eQVzz/h, for the isotope's tabulated quadrupole moment Q (Stone, IAEA, INDC(NDS)-0833, 2021). A site's number counts its element's sites in the structure's order.", "Spin–orbit coupling is left out, which can move the gradients at and beside Pu. In our tests it moved some heavy elements' by next to nothing, and Bi's in Bi₂Se₃ by over half.", "The gradients are those of the magnetic state, whose order, uneven filling of the orbitals or slight distortion can give a site a gradient or an asymmetry that the structure's symmetry forbids. Where it makes a site's atoms differ, the largest is given. An NQR line leaves out the hyperfine field of that order, which would split it.", "The remaining notes are on the crystal's structure and ground state.", "A partly filled 5f shell has several states in r²SCAN, and a calculation can end in one that is up to 0.1 eV per atom above the lowest, with another gap and another ranking of the magnetic orders.", "r²SCAN puts the filled 5f levels of plutonium too high and the empty ones too low, which can close a gap, and then makes its magnetic order unreliable.", "The ground state's two gaps alone don't show whether spin–orbit coupling has inverted the bands.", "Without a U, r²SCAN+rVV10 can turn an insulating sulfide or selenide with moments into a metal, as r²SCAN did GaV₄S₈ in our tests, though most such metals had no gap in HSE06 either.", "r²SCAN+rVV10 can give a metal moments that are too large, or that the real one lacks, and can choose the wrong order."], "caution": "Some of these results are doubtful; see the notes after them.", "structure": {"cell": {"a": 6.81, "b": 11.36, "c": 7.713, "beta": 106.54}, "sites": [["K", "4g", 0, 0.1716, 0], ["Pu", "4h", 0, 0.3336, 0.5], ["V", "2c", 0, 0, 0.5], ["S", "4i", 0.2395, 0, 0.306], ["S", "8j", 0.2232, 0.1569, 0.693]], "relaxed_in": "r²SCAN+rVV10", "starting_structure": "a calculated one from the Alexandria database"}, "values": {"sites": {"K": {"Vzz_1e21_V_per_m2": -2.0, "asymmetry": 0.13, "isotope": "39K", "quadrupole_coupling_size_MHz": 2.92, "highest_NQR_line_MHz": 1.47}, "Pu": {"Vzz_1e21_V_per_m2": null}, "V": {"Vzz_1e21_V_per_m2": 1.93, "asymmetry": 0.68, "Vzz_axis": "at 57° to its shortest bond (to S)", "isotope": "51V", "quadrupole_coupling_size_MHz": 2.42, "highest_NQR_line_MHz": 0.494}, "S1": {"Vzz_1e21_V_per_m2": 2.37, "asymmetry": 0.0, "isotope": "33S", "quadrupole_coupling_size_MHz": 3.98, "highest_NQR_line_MHz": 1.99}, "S2": {"Vzz_1e21_V_per_m2": 2.81, "asymmetry": 0.38, "isotope": "33S", "quadrupole_coupling_size_MHz": 4.72, "highest_NQR_line_MHz": 2.41}}}, "ground_state": {"method": "r²SCAN+rVV10", "program": "dft", "energy_above_hull_meV_per_atom": 58, "magnetic_order": "ferromagnetic", "kind_of_order_is_decided_in_this_method": false}, "notes_on_the_results": {"notes": ["In 10²¹ V/m², Vzz comes out as +20.5 (asymmetry 0.82) at Pu. That isn't given as a value, since the f shell may be partly filled, and this calculation can't be relied on for which of its orbitals are filled.", "By Löwdin's projections, V's d orbitals hold 3.62 electrons, and dxy + dx²−y² − (dxz + dyz)/2 − dz² is +0.13, with z along the axis of Vzz. These counts move charge from anions to cations, so they compare only between sites with like neighbours, and to about 0.03 electron. A positive imbalance makes Vzz more positive, but uneven p orbitals, which aren't counted, often outweigh it.", "At K, S1 and S2, a coarser mesh of k-points may change the gradient by up to a quarter, or by 0.04 × 10²¹ V/m² where it is small.", "Where the asymmetry is near 1, Vzz's sign and axis say little.", "The remaining notes are on the crystal's structure and ground state.", "The ground state's moments on plutonium are the spins alone, without the orbital moments that spin–orbit coupling brings. The real moments on plutonium, and their order, may be quite different, or they may vanish.", "The magnetic order is undecided, since the lowest states are too close to rank with confidence."]}, "run_times": {"this_property": ["r²SCAN+rVV10 single point with electric field gradients, 2 runs (11 atoms, spin-polarised): 2.1 min (360 k-points) and 4.3 min (648 k-points) on 16 vCPUs (Intel Xeon).", "r²SCAN+rVV10 single point (11 atoms, 360 k-points, spin-polarised): 2.3 min on 16 vCPUs (Intel Xeon).", "Together these used 2.3 vCPU-hours."]}}